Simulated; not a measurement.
{"compound": "Fe(C7H9O)(C5H5)", "formula": "C12H14FeO", "g_per_mol": 230.1, "ligands_with_charges_guessed_from_their_bond_lengths": {"C7H9O": "CC(O)c1cc[cH-]c1, bound by 5 C", "C5H5": "c1cc[cH-]c1, bound by 5 C"}, "crystal": "The start is a measured structure (at 130 K, R. Pool et al., 1998, doi:10.1039/a801652f; COD 7028090). As it's used here, it's in I4_1cd and is made of molecules, with 8 C12H14FeO in a primitive cell.", "method": "Plane-wave PAW DFT in VASP 6.6.1, at 520 eV, without spin–orbit coupling. rev-vdW-DF2 relaxed the crystal, with its cell and in its starting symmetry unless a mode at Γ proved clearly unstable, and the free molecule. r²SCAN-D4, r²SCAN+rVV10 and, in all but the dearest crystals, PBE0-D4 are single points on those structures. The compound is taken to stay this crystal and to evaporate whole: melting, other crystal forms, the loss of a ligand and decomposition weren't calculated, so a value doesn't show that it can be sublimed. Each molecule is in a cube that keeps it over 9 Å from its images, with a dipole correction. The crystal's k-mesh is 2×1×1 for its energies, in a primitive cell of 7.5×16.7×16.7 Å, and repeats over at least 10.5 Å for its relaxation. PBE0's exact exchange is cut off at 7 Å in both phases. No larger or smaller molecule was tried in the vapour. Its vibrations weren't calculated, so it has no vapour pressure, and the crystal's stability is untested.", "known_errors": ["In a check against measurements, rev-vdW-DF2 met our marks for enthalpies and temperatures, but missed our mark for changes between like compounds. They're mostly halides, carbonyls, cyclopentadienyls and β-diketonates, with no amide or alkoxide. Some vibrations, single points and gases' shapes were redone after its first scores.", "On 69 measured crystals the enthalpy's mean error was 13% in rev-vdW-DF2, 13% in r²SCAN-D4, 19% in r²SCAN+rVV10 and 11% in PBE0-D4, with biases of +8%, +3%, +17% and +3%. Part of that is the measurements', as two of one compound differ by 13% on average, in the 39 that have several. In rev-vdW-DF2 the change between 92 like pairs was off by 14 kJ/mol (81% of its mean size), with the right sign in 40 of the 53 changes of 10 kJ/mol or more.", "On 29, the kelvins at which a measured pressure is reached were off by 8%, 12%, 8% and 12%, in that order of methods, and the pressures by a mean 1.0, 1.6, 1.0 and 1.7 powers of ten. For the 16 metal-organics, hypothetical packings included, log10 of the calculated pressure over the measured one averaged +1.2, +1.9, +0.1 and +2.4, and 9 M(acac)3's entropies of sublimation were 12 to 20% too high, which r²SCAN+rVV10's high enthalpies offset.", "Hypothetical packings were off by 24% in 25 enthalpies and 15% in 6 temperatures, in rev-vdW-DF2. The worst temperature, ZrBr4's, was off by -44%.", "A second DFT program, our DFT code, repeated 44 early crystals' static energies on the same structures. It differed by a mean 1.5% in r²SCAN+rVV10, but was always lower in rev-vdW-DF2: by 4 to 7% for compounds with carbon, and by up to 18% for halides.", "In small crystals, 680 eV (six tested) or finer grids (five) moved the static energies by 0.6% at most. Another 3 Å on the least vacuum and the mesh's least repeat (eleven) moved them by up to 0.3%, or 2% in SbI3. A larger cell for the vibrations moved six crystals' entropies by up to 1.6%, and their lowest optical modes by up to 7%, but in 39 whose first cell had forces of over 0.04 eV/Å it moved the entropy by up to 6%, and in 17 of those a low mode by 10 to 58%. ", "For a random 30 early molecules of over 35 atoms, a longer search of the gas's shapes, from another seed, gained at most 0.6 kJ/mol (0.3% of the static energy). "], "spin": {"net_unpaired_electrons": "0", "about": "No other spin of the crystal's own molecule was calculated."}, "sublimation": [{"change": "Fe(C7H9O)(C5H5), crystal → Fe(C7H9O)(C5H5), gas", "static_energy_kJ_per_mol": {"rev-vdW-DF2": 113.4, "r²SCAN-D4": 103.3, "r²SCAN+rVV10": 117.4, "PBE0-D4": 100.8, "range": "16.6 kJ/mol, 15% of their mean size"}, "enthalpy_at_298_K_kJ_per_mol_guessed_as_2RT_less": {"rev-vdW-DF2": 108.5, "r²SCAN-D4": 98.3, "r²SCAN+rVV10": 112.4, "PBE0-D4": 95.8, "range": "16.6 kJ/mol, 16% of their mean size"}}], "parts_of_the_first_static_energy_kJ_per_mol": {"parting_the_rigid_molecules_in_rev-vdW-DF2": 132.3, "their_relaxing_in_the_gas_in_rev-vdW-DF2": -18.9, "the_D4_term_of_r²SCAN-D4": 53.7, "the_D4_term_of_PBE0-D4": 88.7}, "in_rev-vdW-DF2": {"mean_bonds_Å": {"measured": {"Fe–C": 2.044}, "relaxed_crystal": {"Fe–C": 2.037}, "gas": {"Fe–C": 2.037}}, "crystal": {"density_g_per_cm3": 1.545, "short_contacts_between_molecules_Å": {"O···H": 1.64, "C···H": 2.56, "O···O": 2.65}, "space_group": "I4_1cd", "hall_symbol": "I 4bw -2c", "cell_Å_and_degrees": [22.981, 22.981, 7.494, 90.0, 90.0, 90.0], "fractional_sites": "Fe 0.8786 0.8995 0.5855; O 0.8076 0.7469 0.3078; C 0.9079 0.7721 0.2659; C 0.8560 0.7781 0.3901; C 0.9177 0.8654 0.8046; C 0.9033 0.9253 0.8341; C 0.9560 0.8626 0.6538; C 0.9324 0.9595 0.7012; C 0.9650 0.9207 0.5894; C 0.7928 0.9199 0.5563; C 0.8254 0.9402 0.4054; C 0.8008 0.8582 0.5698; C 0.8538 0.8911 0.3259; C 0.8387 0.8400 0.4269; H 0.7836 0.7281 0.4050; H 0.9458 0.7961 0.3169; H 0.9193 0.7258 0.2509; H 0.8969 0.7895 0.1331; H 0.8654 0.7567 0.5183; H 0.9004 0.8285 0.8784; H 0.8747 0.9417 0.9384; H 0.9738 0.8230 0.5955; H 0.9302 0.0066 0.6873; H 0.9909 0.9329 0.4736; H 0.7676 0.9472 0.6468; H 0.8284 0.9850 0.3594; H 0.7829 0.8299 0.6730; H 0.8831 0.8922 0.2116"}, "gas": {"Fe(C7H9O)(C5H5)": {"search": "The learned potential OrbMol-v2 relaxed 32 shaken starts, with any groups turned, and no other isomer tried. DFT relaxed the shape that it has in the crystal's start, and the potential's lowest. The second ended lower, by 4.9 kJ/mol. One ring was then turned halfway to its next atom and it was relaxed again, which gained under 0.3 kJ/mol, if anything.", "ligand_atoms_at_bonding_distance": "Fe has 10 C", "dipole_D": 2.04, "structure_Å": "Fe -0.472 0.283 -0.411; O 1.825 -0.152 2.249; C 2.327 -2.436 1.808; C 1.915 -1.110 1.178; C -0.707 2.102 0.486; C -1.730 1.881 -0.493; C 0.563 2.030 -0.178; C -1.094 1.672 -1.760; C 0.323 1.760 -1.565; C -1.661 -1.323 -0.028; C -0.950 -1.502 -1.260; C -0.698 -1.154 1.019; C 0.452 -1.436 -0.974; C 0.614 -1.219 0.437; H 1.324 0.608 1.893; H 2.459 -3.204 1.032; H 3.274 -2.315 2.354; H 1.554 -2.774 2.513; H 2.699 -0.794 0.458; H -0.869 2.283 1.546; H -2.801 1.854 -0.303; H 1.542 2.168 0.279; H -1.597 1.457 -2.700; H 1.084 1.629 -2.332; H -2.742 -1.293 0.087; H -1.397 -1.630 -2.243; H -0.913 -0.976 2.071; H 1.260 -1.510 -1.700"}}}, "run_times": ["r²SCAN single point on a molecule, to choose its spin, in VASP (28 atoms): 61 s on 16 vCPUs (AMD EPYC).", "rev-vdW-DF2 relaxation of a crystal and its cell in VASP (224 atoms): 4,592 s on 32 vCPUs (Intel Xeon).", "single points on a crystal, up to r²SCAN+rVV10, in VASP (224 atoms): 870 s on 32 vCPUs (AMD EPYC).", "single points on a crystal, up to PBE0, in VASP (224 atoms): 2,603 s on 32 vCPUs (Intel Xeon).", "rev-vdW-DF2 single point on a molecule in its crystal's shape, in VASP (28 atoms): 68 s on 16 vCPUs (AMD EPYC).", "a search of a molecule's shapes, with the learned potential OrbMol-v2 (28 atoms): 78 s on 8 vCPUs (Intel Xeon).", "rev-vdW-DF2 relaxation of a molecule in VASP, 3 runs (28 atoms): 753 to 1,047 s each on 16 vCPUs (AMD EPYC, Intel Xeon).", "single points on a molecule, up to r²SCAN+rVV10, in VASP (28 atoms): 236 s on 16 vCPUs (Intel Xeon).", "single points on a molecule, up to PBE0, in VASP (28 atoms): 159 s on 16 vCPUs (AMD EPYC)."]}